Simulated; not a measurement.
{"formula": "C10H16ClN", "space_group": "P2_1", "property": "band gap", "method": {"name": "HSE06, without phonons or spin–orbit coupling, but for the values that name the coupling", "program": "dft", "known_error": "In our tests on crystals of molecules or rare-gas atoms, HSE06's gap was 2 to 4.6 eV narrower than our G₀W₀'s and 3.8 narrower than one measured band gap, though 0.3 above one edge of absorption."}, "notes": ["Coordinates of k are in the reciprocal axes of the conventional cell."], "values": {"band_gap_eV": 5.43, "gap_type": "direct", "valence_top_at": "zone-boundary point k = (0, 0, 0.5)", "conduction_bottom_at": "zone-boundary point k = (0, 0, 0.5)", "least_direct_gap_eV": 5.43, "band_gap_with_spin_orbit_eV": 5.43}, "structure": {"cell": {"a": 6.986, "b": 7.232, "c": 10.694, "beta": 97.31}, "sites": [["C", "2a", 0.1029, 0, 0.0222], ["C", "2a", 0.1289, 0.9216, 0.253], ["C", "2a", 0.1577, 0.9758, 0.9028], ["C", "2a", 0.1903, 0.8974, 0.1244], ["C", "2a", 0.2494, 0.2524, 0.2924], ["C", "2a", 0.2601, 0.0536, 0.3374], ["C", "2a", 0.3003, 0.8483, 0.8834], ["C", "2a", 0.3098, 0.1487, 0.5675], ["C", "2a", 0.335, 0.7713, 0.1045], ["C", "2a", 0.3895, 0.7464, 0.985], ["H", "2a", -0.0191, 0.9743, 0.2448], ["H", "2a", -0.0102, 0.0979, 0.0362], ["H", "2a", 0.052, 0.0775, 0.4594], ["H", "2a", 0.0861, 0.056, 0.8247], ["H", "2a", 0.1043, 0.3074, 0.2949], ["H", "2a", 0.1315, 0.7873, 0.3008], ["H", "2a", 0.2049, 0.9009, 0.4933], ["H", "2a", 0.2663, 0.1042, 0.657], ["H", "2a", 0.2817, 0.2595, 0.1954], ["H", "2a", 0.2797, 0.2955, 0.5539], ["H", "2a", 0.3386, 0.8246, 0.7896], ["H", "2a", 0.3527, 0.3394, 0.3505], ["H", "2a", 0.4095, 0.0048, 0.347], ["H", "2a", 0.4028, 0.6888, 0.1829], ["H", "2a", 0.4629, 0.1221, 0.5657], ["H", "2a", 0.4996, 0.6454, 0.9711], ["N", "2a", 0.1975, 0.0401, 0.4662], ["Cl", "2a", 0.2355, 0.6414, 0.5579]], "relaxed_in": "r²SCAN+rVV10", "starting_structure": "a measured one from the Crystallography Open Database"}, "ground_state": {"method": "r²SCAN+rVV10", "program": "dft", "energy_above_hull_meV_per_atom": 108, "band_gap_eV": 4.66, "magnetic_order": "none"}, "notes_on_the_results": {"notes": ["Spin–orbit coupling doesn't change the gap in r²SCAN on this structure, and so is taken not to change HSE06's."]}, "run_times": {"this_property": ["HSE06 single point with band energies (56 atoms, 12 k-points, bands at 7 k-points): 38 s on 16 vCPUs (AMD EPYC).", "r²SCAN single point, 2 runs (56 atoms): 10 s (24 k-points) and 24 s (90 k-points) on 16 vCPUs (AMD EPYC).", "r²SCAN single point with band energies, 2 runs (56 atoms, 24 k-points): 12 s (bands at 17 k-points) and 25 s (bands at 56 k-points) on 16 vCPUs (AMD EPYC).", "r²SCAN+SOC single point with band energies (56 atoms, 24 k-points, with a search for the band edges over many further k-points): 99 s on 16 vCPUs (AMD EPYC).", "Together these used 55 vCPU-minutes.", "Of these, the runs added for a study of the band edges with spin–orbit coupling (methods run: r²SCAN, r²SCAN+SOC) used 45 vCPU-minutes.", "A calculation may also rest on runs that weren't added for it."]}}